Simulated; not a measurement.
{"formula": "CdAm6Si2S14", "space_group": "P3", "property": "plasma frequency and Fermi velocity", "method": {"name": "r²SCAN", "program": "The DFT code and BoltzTraP2 26.3.1", "known_error": "In our tests on 28 metals, its plasma frequencies missed the measured ones by 13% in the median and were mostly too high, most of all in the magnets Fe and FeSn, at 1.7 and 2.6 times the measured."}, "notes": ["BoltzTraP2 interpolated the bands from 218 irreducible k-points. The sums over the Fermi surface are at 300 K, without spin–orbit coupling. The plasma frequency is Drude's, unscreened. All electrons are taken to have one mean free path λ, which isn't calculated. Correlations that make electrons heavier are left out.", "In reality an actinide's 5f bands are much changed by spin–orbit coupling and by correlation, which are left out, so these figures are only a rough guide wherever those bands reach the Fermi level.", "These are the figures of the magnetic order that is given, and can change much with that order.", "The remaining notes are on the crystal's structure and ground state.", "Nearly all the compounds of Am from which the hull is built are copies of like elements' compounds, so a missing competing phase is likelier than usual.", "A partly filled 5f shell has several states in r²SCAN, and a calculation can end in one that is up to 0.1 eV per atom above the lowest, with another gap and another ranking of the magnetic orders. In our tests against measurement, r²SCAN bound trivalent americium too weakly, by about 0.8 eV for each Am atom, and tetravalent by 0.4. So it can make americium divalent where it really isn't.", "The ground state's moments on americium are the spins alone, without the orbital moments that spin–orbit coupling brings. In trivalent americium, the usual kind, the orbital moment cancels the spin, so americium may really have no moment.", "r²SCAN puts the filled 5f levels of americium too high and the empty ones too low, which can close a gap, and then makes its magnetic order unreliable.", "r²SCAN can give a metal moments that are too large, or that the real one lacks, and can choose the wrong order."], "caution": "Some of these results are doubtful; see the notes after them.", "structure": {"cell": {"a": 10.139, "c": 5.697}, "sites": [["Cd", "1a", 0, 0, -0.0053], ["Am", "3d", 0.1219, 0.3559, 0.2453], ["Am", "3d", 0.357, 0.2348, 0.7361], ["Si", "1b", "1/3", "2/3", 0.6603], ["Si", "1c", "2/3", "1/3", 0.1517], ["S", "1b", "1/3", "2/3", 0.0261], ["S", "1c", "2/3", "1/3", 0.5187], ["S", "3d", 0.0876, 0.2562, 0.7576], ["S", "3d", 0.113, 0.5891, 0.5121], ["S", "3d", 0.2551, 0.1688, 0.2497], ["S", "3d", 0.5238, 0.1124, 0.0071]], "relaxed_in": "r²SCAN", "starting_structure": "a guess, made by putting other elements into another crystal's structure, with its cell estimated from like compounds, by learned potentials and a fit to DFT's volumes"}, "values": {"plasma_frequency_eV": 0.24, "rms_fermi_velocity_1e5_m_per_s": 0.39, "resistivity_times_mean_free_path_1e-16_ohm_m2": 377, "lowest_plasma_frequency_eV": 0.17, "highest_plasma_frequency_eV": 0.34, "resistivity_times_mean_free_path_along_best_axis_1e-16_ohm_m2": 218, "resistivity_times_mean_free_path_along_worst_axis_1e-16_ohm_m2": 591, "spin_polarisation_of_current_percent": 100}, "ground_state": {"method": "r²SCAN", "program": "dft", "energy_above_hull_meV_per_atom": 10, "magnetic_order": "ferromagnetic"}, "notes_on_the_results": {"notes": ["The plasma frequency is 0.17 eV in the ab plane and 0.34 along c, with a root mean square of 0.24.", "The resistivity times λ is 591 × 10⁻¹⁶ Ω m² in the ab plane and 218 along c, with a harmonic mean of 377.", "The mean plasma frequency is 0.24 eV for the majority spin and 0.00 eV for the minority spin, which add in squares. In these sums the two spins have 0.32 and 0.00 states per eV and atom. With one relaxation time, the current's spin polarisation is 100%, in favour of the majority spin.", "A plasma frequency under 0.2 eV may be mostly the k-mesh's noise.", "The remaining notes are on the crystal's structure and ground state.", "Spin–orbit coupling takes the ground state's density of states at the Fermi level from 0.46 to 0.75 per eV per atom. So large a change may come from a sharp peak, and is then unreliable."]}, "run_times": {"this_property": ["r²SCAN single point with band energies, 7 runs (23 atoms, 252 k-points, spin-polarised): from 13 min (bands at 34 k-points) to 25 min (bands at 160 k-points) on 16 vCPUs (Intel Xeon), summing to 2.1 h.", "BoltzTraP2, band interpolation and Boltzmann transport, 3 runs (23 atoms, 18 bands): from 4 s (92 irreducible k-points) to 5 s (34 irreducible k-points) on 4 vCPUs (AMD EPYC), summing to 13 s.", "Together these used 34 vCPU-hours."]}}